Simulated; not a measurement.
{"formula": "Y6BiP2S3", "space_group": "C2/m", "property": "electric field gradients and quadrupole couplings", "method": {"name": "r²SCAN", "program": "dft", "known_error": "In our tests on 74 crystals, 83 quadrupole couplings of various elements lay typically 10% from the measured ones, and within 25% four times in five, though small ones can be far off."}, "notes": ["The gradients are for atoms at rest. Vzz is the tensor's principal value of largest size. A coupling is the size of eQVzz/h, for the isotope's tabulated quadrupole moment Q (Stone, IAEA, INDC(NDS)-0833, 2021, and for Bi arXiv:2503.19488). A site's number counts its element's sites in the structure's order. The gradients are calculated with harder PAW data than usual, which can change the gradients at elements other than Bi by about a tenth.", "Spin–orbit coupling is left out, which can move the gradients at and beside Bi. In our tests it moved some heavy elements' by next to nothing, and Bi's in Bi₂Se₃ by over half."], "caution": "Some of these results are doubtful; see the notes after them.", "structure": {"cell": {"a": 17.594, "b": 4.038, "c": 8.13, "beta": 102.69}, "sites": [["Y", "4i", 0.17, 0, 0.5786], ["Y", "4i", 0.175, 0, 0.1014], ["Y", "4i", 0.4954, 0, 0.7253], ["Bi", "2a", 0, 0, 0], ["P", "4i", 0.3319, 0, 0.6632], ["S", "2c", 0, 0, 0.5], ["S", "4i", 0.3355, 0, 0.1664]], "relaxed_in": "r²SCAN", "starting_structure": "a calculated one from the Alexandria database"}, "values": {"sites": {"Y1": {"Vzz_1e21_V_per_m2": 0.77, "asymmetry": 0.2}, "Y2": {"Vzz_1e21_V_per_m2": -2.14, "asymmetry": 0.33}, "Y3": {"Vzz_1e21_V_per_m2": 2.03, "asymmetry": 0.11}, "Bi": {"Vzz_1e21_V_per_m2": -3.45, "asymmetry": 0.16, "Vzz_axis": "at 64° to its shortest bond (to Y)", "isotope": "209Bi", "quadrupole_coupling_size_MHz": 35.2, "highest_NQR_line_MHz": 5.85}, "P": {"Vzz_1e21_V_per_m2": 0.74, "asymmetry": 0.26}, "S1": {"Vzz_1e21_V_per_m2": -1.87, "asymmetry": 0.96, "isotope": "33S", "quadrupole_coupling_size_MHz": 3.13, "highest_NQR_line_MHz": 1.79}, "S2": {"Vzz_1e21_V_per_m2": -1.74, "asymmetry": 0.24, "isotope": "33S", "quadrupole_coupling_size_MHz": 2.93, "highest_NQR_line_MHz": 1.48}}}, "ground_state": {"method": "r²SCAN", "program": "dft", "energy_above_hull_meV_per_atom": 67, "magnetic_order": "none"}, "notes_on_the_results": {"notes": ["At Bi, a coarser mesh of k-points changes the gradient by 11%.", "By Löwdin's projections, Bi's p orbital along the axis of Vzz holds 1.32 electrons, and the two across it 1.31 each on average. These counts move charge from anions to cations, so they compare only between sites with like neighbours, and to about 0.03 electron. In our tests an imbalance of under 0.2 electron followed the gradient poorly.", "At Y1, Y2, Y3, P, S1 and S2, a coarser mesh of k-points may change the gradient by up to a quarter, or by 0.04 × 10²¹ V/m² where it is small.", "Where the asymmetry is near 1, Vzz's sign and axis say little."]}, "run_times": {"this_property": ["r²SCAN single point with electric field gradients, 2 runs (12 atoms, 800 eV cutoff): 25 s (288 k-points) and 60 s (756 k-points) on 16 vCPUs (AMD EPYC).", "r²SCAN single point (12 atoms, 288 k-points): 12 s on 16 vCPUs (AMD EPYC).", "Together these used 26 vCPU-minutes."]}}